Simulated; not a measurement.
{"formula": "BeSiP2", "space_group": "I-42d", "property": "band gap", "method": {"name": "HSE06, without phonons or spin–orbit coupling, but for the values that name the coupling", "program": "dft", "known_error": "In our tests on 150 semiconductors to which it gave 1 to 4 eV, HSE06 missed the measured gap by 0.3 eV on average, and was up to about 1 eV too narrow in ionic ones."}, "structure": {"cell": {"a": 5.116, "c": 10.201}, "sites": [["Be", "4a", 0, 0, 0], ["Si", "4b", 0, 0, 0.5], ["P", "8d", 0.2366, 0.25, 0.125]], "relaxed_in": "r²SCAN", "starting_structure": "a calculated one from the Alexandria database"}, "values": {"band_gap_eV": 1.87, "gap_type": "direct", "valence_top_at": "Γ", "conduction_bottom_at": "Γ", "least_direct_gap_eV": 1.87, "band_gap_with_spin_orbit_eV": 1.86}, "ground_state": {"method": "r²SCAN", "program": "dft", "energy_above_hull_meV_per_atom": 0, "band_gap_eV": 1.46, "magnetic_order": "none"}, "notes_on_the_results": {"notes": ["The gap with spin–orbit coupling is HSE06's, less the 0.01 eV that the coupling takes from the gap in r²SCAN on this structure."]}, "run_times": {"this_property": ["HSE06 single point with band energies (8 atoms, 147 k-points, bands at 2 k-points): 24 s on 16 vCPUs (AMD EPYC).", "r²SCAN+SOC single point with band energies (8 atoms, 75 k-points, with a search for the band edges): 15 s on 16 vCPUs (AMD EPYC).", "Together these used 10 vCPU-minutes.", "Of these, the runs added for a study of the band edges with spin–orbit coupling used 4.0 vCPU-minutes."]}}